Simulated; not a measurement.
{"formula": "Hf3TaRu2", "space_group": "P4/mmm", "property": "Mössbauer parameters", "of": {"nucleus": "99Ru"}, "method": {"name": "r²SCAN", "program": "dft", "known_error": "In our tests its isomer shifts missed 11 measured ones by 0.06 mm/s on average, of a range of 1.9."}, "notes": ["The parameters are for atoms at rest. Velocities are for the γ ray of 89.4 keV. The coupling is eQVzz, for the excited level's tabulated quadrupole moment Q of +231 mb (Stone, IAEA, INDC(NDS)-0833, 2021).", "The isomer shift is against Ru metal, from the density at the nucleus by a straight line that is fitted to the measured shifts of 11 sites. Four of those are complex ions, which we calculated in salts of our own choice. We haven't compared this nucleus's calculated couplings with measured ones.", "Spin–orbit coupling is left out, which can move the gradients at and beside Hf and Ta. In our tests it moved some heavy elements' by next to nothing, and Bi's in Bi₂Se₃ by over half."], "structure": {"cell": {"a": 3.226, "c": 10.304}, "sites": [["Hf", "1a", 0, 0, 0], ["Hf", "2g", 0, 0, 0.3136], ["Ta", "1d", 0.5, 0.5, 0.5], ["Ru", "2h", 0.5, 0.5, 0.1562]], "relaxed_in": "r²SCAN", "starting_structure": "a calculated one from the Alexandria database"}, "values": {"sites": {"Ru": {"isomer_shift_mm_per_s": -0.08, "quadrupole_coupling_mm_per_s": -0.05, "Vzz_1e21_V_per_m2": -0.63, "asymmetry": 0, "Vzz_axis": "along c"}}}, "ground_state": {"method": "r²SCAN", "program": "dft", "energy_above_hull_meV_per_atom": 52, "magnetic_order": "none"}, "notes_on_the_results": {"notes": ["By Löwdin's projections, Ru's d orbitals hold 7.42 electrons, and dxy + dx²−y² − (dxz + dyz)/2 − dz² is 0.00, with z along the axis of Vzz. These counts move charge from anions to cations, so they compare only between sites with like neighbours, and to about 0.03 electron. A positive imbalance makes Vzz more positive, but uneven p orbitals, which aren't counted, often outweigh it."]}, "run_times": {"this_property": ["r²SCAN single point with electric field gradients (6 atoms, 3,610 k-points): 16 s on 16 vCPUs (AMD EPYC).", "r²SCAN single point with electric field gradients (6 atoms, 1,800 k-points): 28 s on 4 vCPUs (AMD EPYC).", "r²SCAN single point (6 atoms, 864 k-points): 28 s on 4 vCPUs (AMD EPYC).", "Together these used 8.0 vCPU-minutes."]}}